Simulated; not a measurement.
{"film": "amorphous Ga₂O₃", "guest": "Sb", "charge": "+3", "method": "Plane-wave PAW DFT in our DFT code, at Γ, in fixed periodic cells with one added atom of the guest. Many starts were proposed by a learned potential, and r²SCAN found every structure here, with a cutoff of 330 eV, coarse grids and a held total spin. Energies are single points at those structures, with a free spin and the program's search for lower electronic states, in r²SCAN, r²SCAN+rVV10 and PBEsol at 570 eV, and in HSE06 and DD-PBE0 at 510 eV. (The cutoffs are smooth, and the program's warnings quote their upper ends, 10% higher.) Another method may prefer another site, spin or path than r²SCAN's. DD-PBE0 is PBE0 with 1/ε∞ of exact exchange, here 0.29. A full shell with a wide gap was tested for a magnetic state only in r²SCAN. There is no spin–orbit coupling, and no thermal or zero-point term. A cell's highest filled and lowest empty Kohn–Sham levels are given where they lie at the guest, shifted for its images, which can put them outside the gap.", "cells": "The film is modelled by 6 periodic cells, with no surface, which were chosen from 8 for a low energy and a wide gap. First the learned potential PET-MAD-S 1.6 quenched them from the melt at a median rate of about 50 K/ps, with springs to keep hot anions from pairing. r²SCAN, in an earlier build of our DFT code, then aged each by keeping whichever of over 100 local disturbances lowered it, and r²SCAN+rVV10 relaxed it to zero stress. This record uses 2 of them.", "check_against_measurements": "This film and charge haven't been checked. In the method's main check, which it missed, singly charged ions' barriers in SiO₂ and As₂Se₃ were about a quarter too low. Six looser comparisons were from 56% too low to 31% too high, and four disputed or doubtful measurements were missed by factors of 2 to 9.", "known_errors": "Cells' barriers scatter by a median 21% of their mean. A missed chain leaves a barrier too high, and a missed site too low. Searched twice as hard from another seed, 11 barriers under 2.8 eV moved by a mean of 7% (37% at worst). Higher ones are usually too high: 11 moved by a mean of 12% (39% at worst), mostly downwards. The RPA, at r²SCAN's structures, differed from 113 full shells' barriers by a mean of 4%, and VASP's r²SCAN from 14 barriers by 1%. In cells four times as large, 9 barriers at charge +1 moved by a mean of 1.4%, and 3 other saddles weren't found again. Real films have rarer and deeper traps, and other defects, than a few small cells do.", "film_alone": {"atoms_in_a_cell": {"Ga": 42, "O": 63}, "density_g_per_cm3": 5.33, "r²SCAN_permittivity_at_Γ_as_a_median_of_three_cells": {"static": 11.27, "optical": 3.47}, "gap_at_Γ_eV": {"r²SCAN": 2.6, "r²SCAN+rVV10": 2.55, "PBEsol": 1.95, "HSE06": 3.78, "DD-PBE0": 4.93}}, "definitions": "A cell's barrier is the highest top on the lowest chain of hops found that takes the guest from its lowest site to a site at least 10 Å away, and counts from the lowest site. The search, in r²SCAN, pulled the guest from the low sites in many directions, ran elastic bands between some of them, converged the saddles that mattered, and relaxed to both sides of each. The other methods were run only at the first site and r²SCAN's one or two highest tops, so they can miss their own highest. It's that atom's own barrier, with no field and no other defect. The charge is the whole cell's, and the barrier has no correction for its images. The film's strain energy is that of its atoms as they stand, with the guest taken away, over the untouched film. Its lasting change compares the last site with the first, each emptied and relaxed. Two of the film's atoms count as bonded up to 0.33 Å over their covalent radii's sum, unless both are Si, Ge, B or P and they share two or more N, O or C neighbours. A bond is listed as broken or made only if their distance also changes by over 0.5 Å, and a metal's contacts with metals, Si or Ge aren't listed.", "this_charge's_mean_energy_over_the_stablest_at_mid-gap_eV": {"r²SCAN": 0.0, "HSE06": 0.0}, "methods_spread_percent_of_r²SCAN's": 13, "methods_agree_on_the_cells'_order": true, "rates": {"about": "log₁₀ of the rate a second of such a move, from each method's mean barrier, with an assumed prefactor of 10¹³ a second, no field, and the film and the charge unchanged. An error of 0.2 eV is 1.5 powers of ten at 400 °C.", "100 °C": {"r²SCAN": -50.1, "r²SCAN+rVV10": -49.8, "PBEsol": -42.9, "HSE06": -50.3, "DD-PBE0": -51.0, "r²SCAN's_slowest_and_fastest_cells": [-59.2, -41.0]}, "400 °C": {"r²SCAN": -22.0, "r²SCAN+rVV10": -21.8, "PBEsol": -18.0, "HSE06": -22.1, "DD-PBE0": -22.5, "r²SCAN's_slowest_and_fastest_cells": [-27.0, -16.9]}}, "by_cell": {"cell 1": {"search": "3 paths that a learned potential proposed, 185 pulls and 9 bands met 115 sites and 21 converged saddles, in 8,928 force calls, of which the last 4,885 gained little or nothing.", "r²SCAN": {"lowest_site": {"film's_bonds_changed": {"broken": {"Ga–O": 6}, "made": {"Ga–O": 3}}, "neighbours_Å": "O 2.03, O 2.06, O 2.10, O 2.23", "guest's_Bader_charge_e": 2.02, "cell's_moment_μB": 0, "highest_filled_level": {"over_the_film's_valence_edge_eV": -0.61, "share_on_the_guest": 0.26}, "film's_strain_energy_eV": 5.49, "atoms_within_3.6_Å_of_the_guest_xyz": "O -0.13 -1.51 -1.34; O -0.56 -1.61 1.16; O -1.65 0.85 0.97; O -1.19 1.07 -1.55; O 2.88 -0.46 -0.16; Ga -1.79 2.43 -0.37; Ga -0.11 -3.14 0.04; Ga 0.98 -1.30 -2.79; O 1.99 0.32 -2.74; O 1.71 -2.91 0.61; O 2.24 -0.66 2.52; Ga -2.86 0.30 -1.92; Ga -1.81 -1.58 2.52; O 0.38 2.17 2.73; Ga -1.41 1.59 2.85"}, "highest_top": {"distance_from_the_lowest_site_Å": 7.5, "film's_bonds_changed_since_then": {"broken": {"Ga–O": 9}, "made": {"Ga–O": 8}}, "neighbours_Å": "O 1.97, O 2.02, O 2.19, O 2.19, O 2.57", "guest's_Bader_charge_e": 2.03, "cell's_moment_μB": 0, "highest_filled_level": {"over_the_film's_valence_edge_eV": -0.3, "share_on_the_guest": 0.27}, "film's_strain_energy_eV": 8.46, "atoms_within_3.6_Å_of_the_guest_xyz": "O 0.61 -0.94 -1.62; O -0.90 -1.57 0.89; O 1.67 -0.60 1.28; O -2.03 0.82 0.08; O -0.26 0.98 2.36; Ga -1.32 2.48 0.57; Ga -1.13 -0.76 2.54; Ga 1.21 0.67 -2.54; O -0.47 1.48 -2.50; Ga 1.59 0.81 2.43; O -2.09 -1.55 -1.61; Ga 1.76 -2.38 -1.17; O 0.31 3.21 0.37; O 2.37 1.69 -1.50; Ga -1.50 -2.88 -0.43; O 2.51 2.09 1.49"}, "hops": [{"top_eV": 2.26, "neighbours_at_the_top_Å": "O 2.04, O 2.09, O 2.19", "next_site_eV": 1.58, "neighbours_there_Å": "O 1.90, O 2.09, O 2.26", "guest_moves_Å": 2.4, "film's_largest_move_Å": 2.4, "lesser_sites_passed": 3}, {"top_eV": 3.32, "neighbours_at_the_top_Å": "O 1.98, O 1.98, O 2.37", "next_site_eV": 2.44, "neighbours_there_Å": "O 2.03, O 2.04, O 2.06, O 2.44", "guest_moves_Å": 3.4, "film's_largest_move_Å": 1.5, "lesser_sites_passed": 2}, {"top_eV": 4.33, "neighbours_at_the_top_Å": "O 1.98, O 2.04, O 2.21, O 2.50", "next_site_eV": 3.61, "neighbours_there_Å": "O 1.96, O 2.00, O 2.05, O 2.35, Ga 2.90, Ga 3.01", "guest_moves_Å": 2.8, "film's_largest_move_Å": 1.4, "lesser_sites_passed": 1}, {"top_eV": 5.35, "neighbours_at_the_top_Å": "O 1.97, O 2.02, O 2.19, O 2.19, O 2.57", "next_site_eV": 3.31, "neighbours_there_Å": "O 1.97, O 1.99, O 2.01, O 2.50, O 2.54", "guest_moves_Å": 2.7, "film's_largest_move_Å": 2.2, "lesser_sites_passed": 4}, {"top_eV": 5.03, "neighbours_at_the_top_Å": "O 1.95, O 1.97, O 2.19, O 2.43", "next_site_eV": 2.39, "neighbours_there_Å": "O 1.96, O 2.03, O 2.25, O 2.26, O 2.57", "guest_moves_Å": 2.4, "film's_largest_move_Å": 2.2}, {"top_eV": 5.07, "neighbours_at_the_top_Å": "O 1.98, O 2.00, O 2.02, O 2.60", "next_site_eV": 3.99, "neighbours_there_Å": "O 2.03, O 2.03, O 2.10, O 2.13, O 2.27, Ga 2.69", "guest_moves_Å": 1.5, "film's_largest_move_Å": 2.3, "lesser_sites_passed": 2}], "film's_bonds_changed_at_the_end": {"broken": {"Ga–O": 8}, "made": {"Ga–O": 9}}, "lasting_change_in_the_film_eV": -0.98}}, "cell 2": {"search": "7 paths that a learned potential proposed, 568 pulls and 26 bands met 380 sites and 65 converged saddles, in 28,529 force calls, of which the last 5,927 gained little or nothing.", "r²SCAN": {"lowest_site": {"film's_bonds_changed": {"broken": {"Ga–O": 20}, "made": {"Ga–O": 18}}, "neighbours_Å": "O 2.00, O 2.02, O 2.06", "guest's_Bader_charge_e": 2.07, "cell's_moment_μB": 0, "film's_strain_energy_eV": 4.49, "atoms_within_3.6_Å_of_the_guest_xyz": "O 1.31 -0.12 -1.51; O -1.25 -1.30 -0.91; O 1.22 -1.49 0.74; O -0.17 1.97 1.82; O 2.50 0.98 0.52; O -2.52 1.56 -1.18; Ga 0.58 -0.75 -3.11; Ga 0.92 -2.00 2.45; O -0.13 -0.78 3.28; Ga -2.95 -1.65 0.02; Ga 1.77 -2.86 -0.57; O -2.06 -2.20 1.68; Ga 2.05 2.73 0.69; Ga 3.13 0.47 -1.48; Ga -0.56 1.05 3.32; O 0.84 -2.58 -2.31; O 0.94 3.40 -0.66"}, "highest_top": {"distance_from_the_lowest_site_Å": 3.7, "film's_bonds_changed_since_then": {"broken": {"Ga–O": 10}, "made": {"Ga–O": 14}}, "neighbours_Å": "O 2.00, O 2.18, O 2.20, O 2.35", "guest's_Bader_charge_e": 1.99, "cell's_moment_μB": 0, "highest_filled_level": {"over_the_film's_valence_edge_eV": -0.86, "share_on_the_guest": 0.22}, "film's_strain_energy_eV": 5.88, "atoms_within_3.6_Å_of_the_guest_xyz": "O 0.46 -0.13 -1.94; O -1.53 1.26 -0.89; O -1.08 -1.91 -0.15; O 2.30 0.42 0.22; Ga -0.20 1.64 -2.12; O 0.77 1.61 2.02; O 1.86 -1.97 -0.44; Ga -1.24 -1.76 1.78; O 0.46 -1.42 2.48; O 1.06 2.50 -1.14; Ga 2.55 -0.56 -1.64; Ga 0.48 -3.05 -0.79; O -2.26 -0.28 2.27; Ga 1.10 0.24 3.21; Ga 2.34 2.24 1.07"}, "hops": [{"top_eV": 0.73, "neighbours_at_the_top_Å": "O 1.98, O 2.00, O 2.04, O 2.63", "next_site_eV": 0.06, "neighbours_there_Å": "O 1.97, O 2.00, O 2.03", "guest_moves_Å": 0.2, "film's_largest_move_Å": 1.8, "lesser_sites_passed": 1}, {"neighbours_at_the_top_Å": "O 2.00, O 2.18, O 2.20, O 2.35", "next_site_eV": 3.12, "neighbours_there_Å": "O 2.05, O 2.08, O 2.08, O 2.25", "guest_moves_Å": 4.4, "film's_largest_move_Å": 2.3, "lesser_sites_passed": 6}, {"top_eV": 3.93, "neighbours_at_the_top_Å": "O 2.06, O 2.07, O 2.11, O 2.16", "next_site_eV": 2.64, "neighbours_there_Å": "O 1.94, O 2.03, O 2.10, O 2.40", "guest_moves_Å": 1.8, "film's_largest_move_Å": 1.4, "lesser_sites_passed": 5}, {"top_eV": 3.8, "neighbours_at_the_top_Å": "O 1.98, O 2.08, O 2.14, O 2.39, O 2.44", "next_site_eV": 1.46, "neighbours_there_Å": "O 2.04, O 2.05, O 2.10, O 2.19", "guest_moves_Å": 3.3, "film's_largest_move_Å": 2.2, "lesser_sites_passed": 9}, {"top_eV": 2.99, "neighbours_at_the_top_Å": "O 2.03, O 2.07, O 2.07, O 2.53, O 2.59", "next_site_eV": 1.78, "neighbours_there_Å": "O 1.98, O 2.10, O 2.19, O 2.26, Ga 3.14", "guest_moves_Å": 1.5, "film's_largest_move_Å": 1.7, "lesser_sites_passed": 2}, {"top_eV": 3.52, "neighbours_at_the_top_Å": "O 1.96, O 2.02, O 2.15", "next_site_eV": 3.27, "neighbours_there_Å": "O 2.00, O 2.03, O 2.07, O 2.36", "guest_moves_Å": 1.9, "film's_largest_move_Å": 0.4}], "film's_bonds_changed_at_the_end": {"broken": {"Ga–O": 19}, "made": {"Ga–O": 21}}, "lasting_change_in_the_film_eV": 0.47}}}, "run_times": ["further relaxations at one charge, in r²SCAN at the searches' cutoff, in our DFT code, 2 runs (106 atoms): 61 to 67 s each on one H100.", "a stretch of the search for hops, in r²SCAN at the searches' cutoff, in our DFT code, 6 runs (106 atoms): 326 to 1,179 s each on one H100.", "searches for saddles and their ends with a learned potential, and not DFT, 4 runs (106 atoms): 221 to 526 s each on one shared H100.", "saddles from proposed paths, in r²SCAN at the searches' cutoff, in our DFT code, 2 runs (106 atoms): 98 to 164 s each on one H100.", "bands that could complete a lower chain, in r²SCAN at the searches' cutoff, in our DFT code, 3 runs (106 atoms): 28 to 54 s each on one H100.", "single points in r²SCAN, with the search for lower states, in our DFT code, 8 runs (105 to 106 atoms): 67 to 450 s each on 8 vCPUs (AMD EPYC 9755).", "single points in r²SCAN, then r²SCAN+rVV10, then PBEsol, with the search for lower states, in our DFT code, 5 runs (106 atoms): 80 to 115 s each on 8 vCPUs (AMD EPYC 9755).", "single points in HSE06, then DD-PBE0, with the search for lower states, in our DFT code, 5 runs (106 atoms): 14 to 25 s each on one H100.", "relaxations of the film with the guest taken out, in r²SCAN at the searches' cutoff, in our DFT code, 2 runs (105 atoms): 417 to 658 s each on 4 vCPUs (AMD EPYC 9755)."]}